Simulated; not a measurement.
{"formula": "Fe3Ni3Al2", "space_group": "Pmmm", "property": "electric field gradients and quadrupole couplings", "method": {"name": "r²SCAN", "program": "our DFT code", "known_error": "In our tests on 74 crystals, none a known magnet or with a U, 83 quadrupole couplings lay typically 10% from the measured ones, but small ones can be far off, and in four salts with nearly degenerate d orbitals Fe's Mössbauer splittings were mostly 1.6 to 3 times too large."}, "notes": ["The gradients are for atoms at rest. Vzz is the tensor's principal value of largest size. A coupling is the size of eQVzz/h, for the isotope's tabulated quadrupole moment Q (Stone, IAEA, INDC(NDS)-0833, 2021). A site's number counts its element's sites in the structure's order.", "The gradients are those of the magnetic state, whose order, uneven filling of the orbitals or slight distortion can give a site a gradient or an asymmetry that the structure's symmetry forbids. Where it makes a site's atoms differ, the largest is given. An NQR line leaves out the hyperfine field of that order, which would split it.", "The remaining notes are on the crystal's structure and ground state.", "r²SCAN puts the magnetic metals Cr, Fe and Co too low in energy beside many of their compounds, so one that has been made can seem unstable, most of all where that element is among its competing phases.", "r²SCAN can give a metal moments that are too large, or that the real one lacks, and can choose the wrong order."], "caution": "Some of these results are doubtful; see the notes after them.", "structure": {"cell": {"a": 3.993, "b": 4.062, "c": 5.77}, "sites": [["Fe", "1a", 0, 0, 0], ["Fe", "2s", 0.5, 0, 0.248], ["Ni", "1c", 0, 0, 0.5], ["Ni", "1f", 0.5, 0.5, 0], ["Ni", "1h", 0.5, 0.5, 0.5], ["Al", "2r", 0, 0.5, 0.2536]], "relaxed_in": "r²SCAN", "starting_structure": "a calculated one from the Alexandria database"}, "values": {"sites": {"Fe1": {"Vzz_1e21_V_per_m2": 2.65, "asymmetry": 0.29}, "Fe2": {"Vzz_1e21_V_per_m2": 2.43, "asymmetry": 0.18}, "Ni1": {"Vzz_1e21_V_per_m2": 1.52, "asymmetry": 0.66, "isotope": "61Ni", "quadrupole_coupling_size_MHz": 5.95, "highest_NQR_line_MHz": 3.18}, "Ni2": {"Vzz_1e21_V_per_m2": -2.13, "asymmetry": 0.02, "isotope": "61Ni", "quadrupole_coupling_size_MHz": 8.33, "highest_NQR_line_MHz": 4.17}, "Ni3": {"Vzz_1e21_V_per_m2": 1.07, "asymmetry": 0.01, "isotope": "61Ni", "quadrupole_coupling_size_MHz": 4.19, "highest_NQR_line_MHz": 2.09}, "Al": {"Vzz_1e21_V_per_m2": 0.63, "asymmetry": 0.6, "Vzz_axis": "along c", "isotope": "27Al", "quadrupole_coupling_size_MHz": 2.22, "highest_NQR_line_MHz": 0.628}}}, "ground_state": {"method": "r²SCAN", "program": "our DFT code", "energy_above_hull_meV_per_atom": 75, "magnetic_order": "ferromagnetic"}, "notes_on_the_results": {"notes": ["By Löwdin's projections, Al's p orbital along the axis of Vzz holds 0.81 electrons, and the two across it 0.97 each on average. These counts move charge from anions to cations, so they compare only between sites with like neighbours, and to about 0.03 electron. In our tests an imbalance of under 0.2 electron followed the gradient poorly.", "The gradient at Ni1, Ni2 and Ni3 is less sure than the known error says. In our repeats of gradients over 0.3 × 10²¹ V/m² that passed our other checks, our DFT code's and VASP's sizes differed by over a quarter at 17 of 48 sites of Ni and 12 of 44 of Ir, against 4% of all others.", "At Fe1, Fe2, Ni1, Ni2 and Ni3, a coarser mesh of k-points may change the gradient by up to a quarter, or by 0.04 × 10²¹ V/m² where it is small."]}, "run_times": {"this_property": ["Our DFT code, r²SCAN single point with electric field gradients, 2 runs (8 atoms, spin-polarised): 84 s (1,936 k-points) and 2.8 min (3,920 k-points) on 16 vCPUs (Intel Xeon).", "Our DFT code, r²SCAN single point (8 atoms, 972 k-points, spin-polarised): 23 s on 16 vCPUs (AMD EPYC).", "Together these used 73 vCPU-minutes."]}}